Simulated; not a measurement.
{"formula": "ZnIn2Te3Se", "space_group": "P1", "property": "point defect", "of": {"defect": "Al on Zn's site"}, "method": {"name": "HSE06 supercell at one k-point, with the atoms held where r²SCAN+rVV10 left them after a search in PBEsol, and corrected for its size", "program": "VASP 6.6.1, with our DFT code for the band gap and the permittivities, and pydefect 0.10.1 for the correction"}, "notes": ["Charges from +1 to −1 were calculated, in a supercell of 49 atoms whose images lie 11.3 Å apart. There, at one mean-value k-point, away from Γ, VASP relaxed eleven defect structures with PBEsol, and then, with r²SCAN+rVV10, the best at each charge that the defect held. A relaxation stops, often at its first step in the second functional, once it is predicted to gain under 4 meV more in the first or 8 meV in the second, and that gain is counted. One that runs out of steps may have up to 50 meV left. The size correction (after Kumagai and Oba) uses a static permittivity of 11.1 to 11.8 by axis.", "Only the nearest neighbours are listed, so longer bonds may be left out.", "A shallow level's depth isn't the hybrid's own, since the model takes its mass and permittivity from the study in r²SCAN.", "The remaining notes are on the crystal's structure and ground state.", "The gap in r²SCAN+rVV10 is typically 20 to 30% too narrow, by our tests.", "With spin–orbit coupling a gap in r²SCAN+rVV10 is usually too narrow, so it needn't be nearer the real one than the gap without."], "caution": "Some of these results are doubtful; see the notes after them.", "values": {"host_band_gap_eV": 1.64, "stable_charges": [1, 0], "further_charges_may_be_stable": true, "transition_levels": [{"charges": "+1/0", "above_valence_band_eV": 1.63, "below_conduction_band_eV": 0.02, "kind": "shallow donor"}]}, "structure": {"cell": {"a": 6.047, "b": 6.06, "c": 7.409, "alpha": 65.96, "beta": 65.98, "gamma": 89.43}, "sites": [["Zn", "1a", 0, 0, 0], ["In", "1a", 0.2355, 0.7572, 0.4841], ["In", "1a", 0.4818, 0.5195, 0.9975], ["Te", "1a", 0.393, 0.3567, 0.7263], ["Te", "1a", 0.6425, 0.1416, 0.2621], ["Te", "1a", 0.8585, 0.9348, 0.7283], ["Se", "1a", 0.0877, 0.6283, 0.247]], "relaxed_in": "r²SCAN+rVV10", "starting_structure": "a calculated one from the Open Quantum Materials Database"}, "ground_state": {"method": "r²SCAN+rVV10", "program": "our DFT code", "energy_above_hull_meV_per_atom": 9, "magnetic_order": "none"}, "notes_on_the_results": {"notes": ["VASP then ran HSE06 on two of the defect's structures and on the perfect cell, with the atoms held. Those are the states that were stable in r²SCAN or might become so, and the hybrid hasn't tested any other charge. The valence-band top is the perfect cell's highest level, moved by r²SCAN's step from its k-point to the true top, and the gap of 1.6 eV is HSE06's by our DFT code. These values leave out spin–orbit coupling, which narrows the ground state's gap by 0.21 eV.", "As the Fermi level rises through the gap, the defect's charge goes from +1 to 0. (+1/0) is shallow: no deeper state of its electron was found, and a hydrogen-like model with a calculated band mass of 0.15 free-electron masses binds it by roughly 0.016 eV. No negative state was found to be stable in the gap.", "Counting from the valence-band top, the study from r²SCAN+rVV10's energies, in the same gap, has (+1/0) shallow, about 0.016 eV from the conduction-band bottom by a hydrogen-like model.", "At a charge of +1, it has 1 Se at 2.43 Å and 3 Te at 2.66 Å, where Zn had 1 Se at 2.47 Å and 3 Te at 2.65 Å.", "At a charge of −1 the extra electrons spread widely from each of the search's usual starting structures that settled in PBEsol, whose conduction band lies too low. So four distorted starting structures were relaxed again at a k-point where that band lies 0.21 eV higher. None gave a settled structure with those electrons localised in the gap. A DX centre isn't ruled out."], "on_the_method": {"known_error": "Twenty donors' levels were 0.13 eV from measured ones on average, but the eight deeper than 0.1 eV were 0.3 off and the worst 1.2."}}, "run_times": {"this_property": ["Our DFT code, r²SCAN single point, 2 runs (7 atoms): 15 s (48 k-points) and 35 s (180 k-points) on 4 vCPUs (AMD EPYC).", "Our DFT code, r²SCAN single point with band energies (7 atoms, 48 k-points, bands at 196 k-points): 14 s on 16 vCPUs (AMD EPYC).", "Our DFT code, r²SCAN single point with band energies (7 atoms, 48 k-points, bands at 22 k-points): 16 s on 4 vCPUs (AMD EPYC).", "Our DFT code, HSE06 single point with band energies (7 atoms, 100 k-points, bands at 3 k-points): 2.4 min on 32 vCPUs (Intel Xeon).", "Our DFT code, r²SCAN single point with band energies (7 atoms, 100 k-points, bands at 4 k-points): 20 s on 4 vCPUs (Intel Xeon).", "Our DFT code, r²SCAN DFPT Γ-point phonons, permittivity and Born charges with their ground state (7 atoms, 120 k-points, 448-point k-mesh for the density and further k-points of its own for the field's response): 4.7 min on 16 vCPUs (Intel Xeon).", "pydefect, finite-size charge corrections, 19 runs: 2 to 4 s each on 4 vCPUs (Intel Xeon), summing to 48 s.", "Its runs, timed or not, include those on the perfect crystal, and the semilocal search for the defect's structures."]}}